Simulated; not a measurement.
{"formula": "K2(NH3)H2", "space_group": "Cm", "property": "relaxed structure and formation energy", "method": {"name": "r²SCAN+rVV10", "program": "dft", "known_error": "On layered crystals in our tests, it missed measured formation enthalpies by 0.08 eV per atom and volumes by 1.9% on average. Its competing phases and elements may have used any of our builds. Put on one zero, their energies agreed within 0.13 meV per atom in nine of ten, but about one magnetic run in fifty ended in another state."}, "notes": ["A learned potential took the relaxation's first steps, and DFT finished it. No distortion of lower symmetry was looked for, except any that an order of spins or orbitals brings, so the crystal may be unstable against one.", "The hull is built from a list of measured and predicted phases of these elements, in the same method. Most of those were relaxed by a learned potential and then loosely by DFT, which in a few left the potential's cell as it was.", "The formation energy leaves out zero-point energy, which matters with so much hydrogen, and in our tests those of compounds rich in N–H bonds lay 0.06 to 0.19 eV per atom below their measured enthalpies.", "A label such as K1 counts that element's sites, in the structure's order.", "The formation energy is relative to bcc K, N₂ molecules and H₂ molecules.", "Our list of phases has no other structure of this formula, so none was compared.", "The gap in r²SCAN+rVV10 is typically 20 to 30% too narrow, by our tests."], "values": {"formation_energy_eV_per_atom": -0.309, "energy_above_hull_meV_per_atom": 28, "cohesive_energy_eV_per_atom": 2.6, "band_gap_eV": 3.72, "gap_is_direct": false, "least_direct_gap_eV": 3.85, "density_g_per_cm3": 1.35, "volume_Å3_per_atom": 14.93, "magnetic_order": "none", "dimensions_of_bonding": 2, "is_polar": true, "nearest_neighbours_Å": {"N–H": 1.02, "H–H": 1.75, "K–H": 2.67}, "neighbours": {"K1": "9 H at 2.67 to 3.01 Å and 3 N (2 at 2.90 and 1 at 3.29 Å, the nearest two 102° apart)", "K2": "10 H at 2.72 to 3.13 Å and 2 N at 3.45 Å (N–K–N 82°) [1 more N at 3.62 Å]", "N": "3 H (1 at 1.02 and 2 at 1.03 Å) and 5 K (2 at 2.90, 1 at 3.29 and 2 at 3.45 Å, the nearest two 102° apart)", "H1": "2 H at 1.75 Å (108° apart) and 5 K at 2.72 to 3.01 Å", "H2 and H4": "1 N at 1.02 to 1.03 Å", "H3": "5 K at 2.70 to 3.13 Å"}, "shortest_distances_of_other_pairs_Å": {"K–K": 3.86}, "lowest_mixture_of_other_formulas": [{"formula": "KH", "space_group": "Fm-3m", "share_of_atoms": 0.5, "formation_energy_eV_per_atom": -0.309, "structure_is_from": "the Materials Project"}, {"formula": "NH3", "space_group": "P2_13", "share_of_atoms": 0.5, "formation_energy_eV_per_atom": -0.365, "structure_is_from": "the Materials Project"}], "energy_above_that_mixture_meV_per_atom": 28}, "structure": {"cell": {"a": 9.609, "b": 4.512, "c": 5.52, "beta": 93.65}, "sites": [["K", "2a", 0, 0, 0], ["K", "2a", 0.3319, 0, 0.4947], ["N", "2a", 0.663, 0, 0.8474], ["H", "2a", 0.3129, 0, 1.0017], ["H", "2a", 0.6367, 0, 0.6662], ["H", "2a", 1.0062, 0, 0.4899], ["H", "4b", 0.2227, 0.3147, 0.8914]], "relaxed_in": "r²SCAN+rVV10", "before_relaxation": {"source": "a calculated one from the Alexandria database", "space_group": "Cm", "cell": {"a": 11.111, "b": 4.407, "c": 5.456, "beta": 94.99}, "sites": [["K", "2a", 0, 0, 0], ["K", "2a", 0.3398, 0, 0.4723], ["N", "2a", 0.6686, 0, 0.883], ["H", "2a", 0.33, 0, 0.974], ["H", "2a", 0.6316, 0, 0.7041], ["H", "2a", 0.9825, 0, 0.4921], ["H", "4b", 0.2253, 0.3118, 0.9065]]}}, "notes_on_the_results": {"notes": ["The strongest bonds, judged by their lengths, form layers, and the shortest contact between those is H–H at 1.75 Å. Between atoms other than H it is K–N at 3.29 Å.", "No moments survive from a start with parallel spins.", "The band gap is indirect, from the zone-boundary point k = (1, 0, −0.5) to the zone-boundary point k = (1, 0, 0). The least direct gap lies at the zone-boundary point k = (1, 0, −0.5). Here k is in the reciprocal axes of the conventional cell."]}, "run_times": {"relaxation_and_ground_state": ["The learned potential PET-MAD, first guess at the structure, which DFT may not use (8 atoms): 16 s on 4 vCPUs (AMD EPYC).", "r²SCAN+rVV10 single point, 2 runs (8 atoms): 12 s (100 k-points, spin-polarised) and 14 s (320 k-points) on 4 vCPUs (Intel Xeon).", "r²SCAN+rVV10 relaxation (8 atoms, 100 k-points, 10 steps): 11 s on 16 vCPUs (Intel Xeon).", "r²SCAN+rVV10 relaxation (8 atoms, 90 k-points, 2 steps): 9 s on 4 vCPUs (Intel Xeon).", "r²SCAN+rVV10 single point with band energies (8 atoms, 90 k-points, bands at 168 k-points): 7 s on 16 vCPUs (Intel Xeon).", "r²SCAN+rVV10 single point with band energies, 2 runs (8 atoms, 90 k-points): 9 s (bands at 15 k-points) and 14 s (bands at 62 k-points) on 4 vCPUs (Intel Xeon).", "Together these used 9.7 vCPU-minutes."]}}